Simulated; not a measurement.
{"material": "amorphous SiO₂/largely crystalline HfO₂ with an oxide layer of 50% Ba and 50% Pa", "family": "dipole layers between amorphous silica and largely crystalline hafnia", "design": {"dopant": "Ba", "codopant": "Pa", "share": 50}, "added_cations_1e14_per_cm2": {"Ba": 3.63, "Pa": 3.63}, "method": "Learned potentials made this structure. NEP89 quenched the two films, and PET-MAD relaxed them, and then, with every mass set to 25 u, melted the middle of the stack at 5000 K, held it at 3200 K for 4.5 ps, cooled it to 1400 K in 9 ps and then to 100 K, and relaxed it. r²SCAN at 500 eV (PAW, Γ point, dipole correction) then relaxed it for up to 12 steps, towards 0.12 eV/Å. Atoms tagged 0 stayed where the potentials put them, and those tagged 2 moved as one body. The undoped stacks' and crystalline oxides' values were calculated beforehand in the DFT code, with the same PAW files. A threshold shift is the vacuum step of a blank, which is the same stack with a layer of HfO₂, less this stack's.", "check_against_measurements": "This method missed its check: for six elements, differences between mean shifts were 0.32 V off, where 0.25 was allowed and predicting no change gives 0.44. That supports a large change's direction, and not its size. The other quantities are unchecked. No measured shift was compared for Ba. No measured shift was compared for Pa.", "limits": "There is no silicon channel, gate metal or fixed charge, and the layer was put at the interface by hand. The potentials have no explicit long-range electrostatics. PET-MAD's energies favour large dipoles more than r²SCAN's do, so it probably exaggerates differences between layers. The slab's free faces can set its gap. The melt's height is fixed by an assumed volume for each oxide, which the added thickness mostly repeats.", "note": "This is one small glass. Its step scatters from glass to glass by 0.6 to 1.2 V, depending on the layer, so only the mean of many is a prediction. A state's shares are as the DFT code divides it among the atoms, and another division would give other shares.", "zero_of_the_shifts": "The blank only adds HfO₂ to HfO₂, which should shift nothing, yet its vacuum step lies 0.26 ± 0.05 V from that of the stack with no layer, for an unknown cause. So the zero of these shifts is unsure by about that much, and those from the blank were mostly more negative than the measured ones.", "threshold_shift_of_all_cells_V": {"mean": -0.665, "standard_error": 0.073, "cells": 128, "mean_from_the_stack_with_no_layer": -0.401}, "r2SCAN": {"vacuum_step_hafnia_less_silica_eV": 0.119, "slab_gap_eV": 3.016, "highest_filled_state_shares": {"O": 0.95, "Si": 0.0, "Hf": 0.04, "Ba": 0.0, "Pa": 0.0}, "lowest_empty_state_shares": {"O": 0.11, "Si": 0.0, "Hf": 0.01, "Ba": 0.0, "Pa": 0.88}, "threshold_shift_V": -1.145, "largest_force_left_eV_per_angstrom": 0.062, "dopants": {"Ba": {"effective_coordination_number": 5.63, "oxygen_bond_angstrom": 2.704, "share_of_its_oxygens_on_Si": 0.52, "share_of_its_oxygens_on_Hf": 0.61}, "Pa": {"effective_coordination_number": 5.93, "oxygen_bond_angstrom": 2.19, "share_of_its_oxygens_on_Si": 0.12, "share_of_its_oxygens_on_Hf": 0.92}}, "Si_O_Si_bridges": 41, "oxygens_on_one_Si": 13, "O_O_bonds": 0}, "structure_from_the_learned_potentials": {"cell_angstrom": [10.5, 10.5, 30.0], "elements": "O Si O Si O O O O O O Si O Si O O O O Si O Si O O O Si O O Si O O O O Si Si Si O O Si O Si O O O O O O O Si Si Si O Si O Si Si O Si O O O O Si O Si Si O O O O O O Si O O Hf O O O O O O O Hf O O Hf O O Hf Hf Hf Hf O O O O O Hf O O O O O Hf O Hf Hf Hf O Hf O Hf Hf O O O Hf O Hf Hf O O O O Hf O O O O O O Hf O O Hf O O Hf O O Hf Hf O O O O Ba Ba O Pa O Ba Pa O Ba O O O O O O O O O O Pa Pa", "tags": "1000110001011011010110111001100111110001110011100010011110000100000001001121121222111222111222112121122121211221121121122122122221122211211222111111111111111111111111", "positions_angstrom": [[5.14, 4.022, 14.519], [8.499, 0.38, 6.544], [6.005, 5.307, 8.136], [9.253, 5.872, 7.079], [7.604, 2.286, 11.97], [7.09, 3.635, 9.811], [2.183, 1.842, 8.325], [8.112, 10.235, 7.987], [0.698, 2.908, 6.404], [5.98, 8.991, 9.444], [9.8, 2.844, 7.251], [10.472, 8.659, 10.282], [0.98, 1.816, 9.38], [5.594, 0.103, 7.518], [3.695, 5.209, 12.413], [5.008, 6.682, 10.588], [1.512, 9.627, 7.993], [7.324, 0.783, 11.491], [10.091, 1.973, 8.588], [9.733, 7.116, 9.894], [4.506, 4.202, 10.04], [7.318, 10.379, 5.532], [6.708, 0.868, 9.967], [4.879, 5.216, 11.281], [8.81, 4.583, 11.671], [7.854, 5.862, 6.246], [1.434, 7.113, 6.23], [8.611, 10.304, 11.425], [3.227, 8.453, 9.842], [1.994, 0.681, 5.964], [9.397, 4.352, 7.618], [9.366, 8.869, 11.558], [8.812, 5.147, 15.559], [3.818, 4.837, 14.045], [2.409, 4.182, 14.446], [4.685, 8.855, 11.862], [5.011, 2.874, 6.329], [5.503, 6.865, 6.029], [4.252, 7.87, 6.036], [0.34, 6.09, 10.379], [0.684, 6.387, 14.004], [1.13, 1.899, 10.888], [9.069, 6.907, 8.342], [4.816, 9.271, 5.321], [8.509, 7.572, 10.956], [4.383, 9.638, 17.151], [7.345, 7.616, 14.91], [2.5, 8.381, 8.385], [2.096, 2.129, 6.72], [8.59, 2.023, 6.522], [5.589, 9.346, 13.149], [5.71, 4.23, 5.748], [5.738, 3.947, 9.012], [4.845, 8.277, 10.346], [6.195, 4.655, 11.992], [7.495, 3.828, 11.391], [10.098, 8.704, 12.985], [1.685, 7.072, 7.849], [0.053, 6.23, 6.111], [9.991, 10.393, 6.238], [1.025, 9.971, 6.463], [6.19, 7.348, 16.048], [6.66, 10.376, 8.699], [6.28, 5.552, 6.535], [3.852, 8.416, 7.503], [5.303, 1.534, 5.447], [3.381, 3.003, 6.295], [5.571, 2.79, 7.874], [1.128, 8.597, 5.635], [2.906, 2.902, 19.006], [5.718, 0.02, 5.894], [2.946, 6.941, 5.544], [1.064, 2.701, 20.718], [4.551, 9.409, 19.327], [6.357, 9.284, 22.86], [9.842, 4.041, 14.978], [2.98, 8.065, 18.792], [6.354, 4.037, 22.861], [9.786, 2.836, 18.866], [8.107, 3.711, 24.672], [8.107, 8.962, 24.672], [4.604, 5.151, 23.154], [1.082, 0.19, 21.001], [8.106, 7.969, 20.613], [9.863, 1.51, 20.557], [9.855, 9.285, 22.856], [1.113, 1.268, 24.619], [8.105, 10.4, 23.146], [5.799, 5.299, 15.965], [1.192, 4.131, 19.239], [0.132, 7.999, 15.035], [9.858, 1.31, 22.665], [4.607, 1.268, 24.619], [2.853, 4.038, 22.862], [2.836, 5.418, 19.073], [9.822, 6.241, 16.212], [4.607, 10.398, 23.147], [4.567, 0.155, 21.026], [1.104, 3.708, 24.679], [1.11, 7.945, 20.636], [6.31, 0.191, 12.607], [6.356, 6.561, 22.67], [2.855, 7.814, 24.251], [8.109, 5.46, 21.012], [2.855, 2.562, 24.246], [4.523, 4.172, 19.284], [9.856, 2.564, 24.247], [9.806, 8.097, 18.74], [1.136, 5.174, 15.728], [1.101, 8.962, 24.673], [1.106, 5.149, 23.154], [9.839, 6.838, 20.53], [2.862, 0.197, 19.036], [2.858, 1.315, 22.659], [8.092, 0.198, 20.875], [2.854, 6.773, 20.545], [4.601, 3.709, 24.675], [6.35, 6.892, 20.556], [2.828, 1.552, 20.56], [9.859, 4.034, 22.86], [8.099, 1.272, 24.616], [9.902, 5.414, 19.084], [1.112, 6.521, 24.623], [1.104, 10.401, 23.146], [4.63, 2.699, 20.79], [2.86, 6.564, 22.667], [2.854, 9.289, 22.864], [9.855, 6.56, 22.669], [8.108, 6.52, 24.625], [6.354, 5.522, 19.06], [6.327, 1.58, 20.572], [6.354, 1.311, 22.66], [4.607, 8.958, 24.672], [6.357, 7.812, 24.251], [4.574, 7.959, 20.799], [6.333, 2.905, 18.875], [9.856, 7.817, 24.248], [4.599, 5.426, 20.987], [1.818, 6.971, 16.367], [6.354, 2.563, 24.244], [8.108, 5.15, 23.152], [4.606, 6.518, 24.629], [1.085, 3.912, 17.22], [8.091, 2.724, 20.779], [6.086, 0.313, 19.004], [1.881, 7.649, 12.038], [5.612, 1.435, 16.656], [0.917, 9.504, 16.714], [3.432, 8.375, 15.861], [9.962, 0.262, 18.924], [0.518, 4.164, 12.252], [8.091, 4.181, 19.115], [7.733, 5.989, 14.61], [10.252, 1.62, 16.59], [7.702, 4.466, 16.598], [6.233, 8.228, 18.889], [4.104, 6.242, 14.865], [2.023, 8.764, 14.418], [1.119, 5.432, 21.008], [8.638, 8.444, 15.358], [7.956, 0.241, 17.158], [4.676, 9.633, 14.429], [6.691, 8.214, 13.536], [4.758, 4.355, 17.242], [8.011, 9.489, 18.742], [1.143, 9.293, 18.843]]}, "structure_after_r2SCAN": {"cell_angstrom": [10.5, 10.5, 30.0], "elements": "O Si O Si O O O O O O Si O Si O O O O Si O Si O O O Si O O Si O O O O Si Si Si O O Si O Si O O O O O O O Si Si Si O Si O Si Si O Si O O O O Si O Si Si O O O O O O Si O O Hf O O O O O O O Hf O O Hf O O Hf Hf Hf Hf O O O O O Hf O O O O O Hf O Hf Hf Hf O Hf O Hf Hf O O O Hf O Hf Hf O O O O Hf O O O O O O Hf O O Hf O O Hf O O Hf Hf O O O O Ba Ba O Pa O Ba Pa O Ba O O O O O O O O O O Pa Pa", "tags": "1000110001011011010110111001100111110001110011100010011110000100000001001121121222111222111222112121122121211221121121122122122221122211211222111111111111111111111111", "positions_angstrom": [[5.038, 4.179, 14.48], [8.499, 0.38, 6.544], [6.005, 5.307, 8.136], [9.253, 5.872, 7.079], [7.607, 2.359, 11.953], [7.086, 3.635, 9.793], [2.183, 1.842, 8.325], [8.112, 10.235, 7.987], [0.698, 2.908, 6.404], [5.988, 9.008, 9.446], [9.8, 2.844, 7.251], [10.355, 8.762, 10.234], [0.978, 1.786, 9.381], [5.594, 0.103, 7.518], [3.638, 5.263, 12.326], [5.02, 6.73, 10.571], [1.512, 9.627, 7.993], [7.221, 0.883, 11.455], [10.091, 1.973, 8.588], [9.7, 7.18, 9.888], [4.49, 4.238, 10.008], [7.318, 10.379, 5.532], [6.648, 0.933, 9.915], [4.858, 5.261, 11.245], [8.798, 4.688, 11.543], [7.854, 5.862, 6.246], [1.434, 7.113, 6.23], [8.453, 10.343, 11.404], [3.213, 8.464, 9.824], [1.994, 0.681, 5.964], [9.397, 4.352, 7.618], [9.253, 8.939, 11.515], [8.591, 5.31, 15.367], [3.715, 4.964, 13.971], [2.304, 4.292, 14.354], [4.58, 8.967, 11.792], [5.011, 2.874, 6.329], [5.503, 6.865, 6.029], [4.252, 7.87, 6.036], [0.372, 6.214, 10.343], [0.559, 6.511, 13.847], [1.119, 1.86, 10.891], [9.069, 6.907, 8.342], [4.816, 9.271, 5.321], [8.461, 7.594, 10.943], [3.94, 9.958, 16.964], [7.156, 7.8, 14.796], [2.5, 8.381, 8.385], [2.096, 2.129, 6.72], [8.59, 2.023, 6.522], [5.434, 9.518, 13.078], [5.71, 4.23, 5.748], [5.738, 3.947, 9.012], [4.826, 8.313, 10.331], [6.173, 4.695, 11.953], [7.489, 3.896, 11.361], [9.994, 8.85, 12.932], [1.685, 7.072, 7.849], [0.053, 6.23, 6.111], [9.991, 10.393, 6.238], [1.025, 9.971, 6.463], [5.979, 7.579, 15.922], [6.66, 10.376, 8.699], [6.28, 5.552, 6.535], [3.852, 8.416, 7.503], [5.303, 1.534, 5.447], [3.381, 3.003, 6.295], [5.571, 2.79, 7.874], [1.128, 8.597, 5.635], [2.431, 3.199, 18.794], [5.718, 0.02, 5.894], [2.946, 6.941, 5.544], [0.576, 2.994, 20.495], [4.071, 9.722, 19.126], [5.858, 9.599, 22.619], [9.581, 4.203, 14.737], [2.514, 8.381, 18.572], [5.855, 4.352, 22.62], [9.297, 3.123, 18.656], [7.608, 4.026, 24.431], [7.608, 9.277, 24.432], [4.106, 5.466, 22.914], [0.579, 0.473, 20.737], [7.6, 8.264, 20.375], [9.388, 1.803, 20.319], [9.356, 9.6, 22.615], [0.614, 1.584, 24.379], [7.606, 10.715, 22.906], [5.588, 5.528, 15.945], [0.694, 4.407, 19.014], [-0.066, 8.164, 14.956], [9.36, 1.625, 22.424], [4.108, 1.584, 24.378], [2.354, 4.353, 22.621], [2.34, 5.701, 18.846], [9.618, 6.393, 16.012], [4.108, 10.714, 22.906], [4.08, 0.479, 20.793], [0.605, 4.024, 24.439], [0.639, 8.23, 20.39], [6.128, 0.38, 12.538], [5.857, 6.876, 22.429], [2.356, 8.13, 24.01], [7.597, 5.765, 20.755], [2.356, 2.877, 24.006], [4.036, 4.456, 19.047], [9.357, 2.879, 24.007], [9.331, 8.435, 18.573], [0.95, 5.323, 15.536], [0.602, 9.277, 24.433], [0.607, 5.464, 22.913], [9.366, 7.139, 20.294], [2.374, 0.5, 18.817], [2.359, 1.63, 22.418], [7.616, 0.484, 20.613], [2.374, 7.067, 20.308], [4.102, 4.024, 24.434], [5.841, 7.18, 20.293], [2.353, 1.861, 20.332], [9.36, 4.349, 22.62], [7.6, 1.587, 24.376], [9.422, 5.71, 18.853], [0.613, 6.836, 24.382], [0.606, 10.716, 22.905], [4.145, 3.011, 20.57], [2.361, 6.88, 22.426], [2.355, 9.604, 22.624], [9.356, 6.876, 22.429], [7.609, 6.836, 24.384], [5.914, 5.845, 18.716], [5.829, 1.893, 20.343], [5.855, 1.626, 22.42], [4.108, 9.273, 24.432], [5.858, 8.127, 24.011], [4.081, 8.266, 20.593], [5.855, 3.21, 18.669], [9.357, 8.132, 24.008], [4.151, 5.735, 20.716], [1.628, 7.091, 16.191], [5.855, 2.878, 24.004], [7.609, 5.466, 22.911], [4.107, 6.833, 24.388], [0.649, 4.078, 17.014], [7.608, 3.011, 20.567], [5.632, 0.597, 18.794], [1.826, 7.843, 12.044], [5.207, 1.653, 16.367], [0.506, 9.595, 16.506], [3.231, 8.503, 15.774], [9.49, 0.546, 18.67], [0.514, 4.284, 12.137], [7.629, 4.467, 18.948], [7.506, 6.185, 14.47], [9.679, 1.848, 16.33], [7.485, 4.64, 16.439], [5.725, 8.534, 18.68], [3.952, 6.422, 14.7], [1.865, 8.952, 14.353], [0.62, 5.736, 20.774], [8.448, 8.62, 15.23], [7.47, 0.45, 16.912], [4.5, 9.769, 14.339], [6.56, 8.403, 13.406], [4.283, 4.655, 17.021], [7.523, 9.792, 18.6], [0.67, 9.606, 18.664]]}, "run_times": ["melt and quench of 2 cells with the learned potential PET-MAD, 64 runs (166 atoms): 2,533 to 7,048 s each on 4 vCPUs (AMD EPYC, Intel Xeon).", "r²SCAN relaxation, 128 runs (166 atoms): 292 to 1,799 s each on 16 vCPUs (AMD EPYC, Intel Xeon).", "HSE06 single point, 4 runs (166 atoms): 450 to 884 s each on 16 vCPUs (AMD EPYC, Intel Xeon)."]}